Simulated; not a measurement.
{"property": "migration barrier of a dopant or an impurity", "host": "TaN", "host_structure": "WC-type", "guest": "Mn", "defect": "Mn on a site of Ta, paired with a vacancy of Ta", "definition": "The highest point of the lowest path that was found on which the guest can travel without end in at least one direction, counted from the defect's lowest form (a form is a relaxed local minimum). As for diffusion in equilibrium, the path needn't pass through that form, though a guest that starts there has to get out of it first. Only paths on which the vacancy stays within 4.2 Å of the guest's site count, so the path has any way that the vacancy needs round the guest as well as their exchange. At most one host atom may be on a site of another element, and it has to stay near the guest. It leaves out the energy to form the vacancy.", "method": "Plane-wave PAW DFT in our DFT code, on the host's r²SCAN lattice, with the supercell fixed and all atoms free. Forms were relaxed from many starts and joined by climbing-image elastic bands, in r²SCAN at 420 eV, in 96 sites with 2×2×2 k-points. In all it took 15 relaxations and 21 bands in r²SCAN. r²SCAN's barrier is from single points on the deciding structures, at 520 eV with 5×5×4 k-points. The moments were free, from one start in which none was reversed. There is no zero-point, thermal, spin–orbit or added dispersion term.", "known_errors": "r²SCAN missed 10 measured activation energies of solutes in Cu and Al by 0.23 eV on average (at worst 0.56 too low). No other host was checked. The search can miss a lower form or path. A second one, with other random starts and twice the effort, moved 3 of 97 barriers by over 0.1 eV. VASP, on the same structures, came within 0.02 eV of 18 r²SCAN barriers of closed-shell defects in hosts with a gap, on average, and 0.11 at worst.", "migration_barrier_eV": {"r2SCAN": 3.13}, "r2SCAN_barrier_is_for_travel": "within the (0 0 1) plane", "highest_hop_in_which_the_guest_moves": {"top_over_the_lowest_form_eV": {"r2SCAN": 1.92}, "top_over_its_own_lower_end_in_r2SCAN_as_relaxed_eV": 1.89}, "directions": {"about": "These are r²SCAN's as relaxed, and those by extent count from form A. Directions and planes are in the conventional cell, and stand for their equivalents, which together may span more dimensions than one path does. All but the lowest had a lighter search, and so are upper bounds.", "r2SCAN_barriers_by_extent_of_travel_eV": {"within the (0 0 1) plane": 3.13, "in all three dimensions": 4.22}}, "path": {"about": "Structures and energies here are r²SCAN's as relaxed, before the final single points, and energies count from form A. A letter stands for all of a form's copies by symmetry, and a hop may be taken either way. Up to five of the lowest forms are listed, with those on the path. Other atoms than those named may lie well off their sites.", "forms": {"A": {"r2SCAN_energy_eV": 0.0, "is": "Mn on a site of Ta, with a site of Ta empty 2.9 Å from its own. Nearest to the guest are 6 N at 2.25 to 2.32 Å and 1 Ta at 2.78 Å."}, "B": {"r2SCAN_energy_eV": 0.17, "is": "Mn 0.9 Å from a site of Ta, with a site of Ta empty 2.9 Å from its own. Nearest to the guest are 3 N at 1.96 Å."}, "C": {"r2SCAN_energy_eV": 0.37, "is": "Mn on a site of Ta, with a site of Ta empty 4.1 Å from its own. Nearest to the guest are 6 N at 2.16 to 2.31 Å."}, "D": {"r2SCAN_energy_eV": 2.4, "is": "Mn 0.4 Å from a site of Ta, with a site of Ta empty 2.9 Å from its own. Nearest to the guest are 2 N at 2.04 Å, 4 N at 2.37 Å and 1 Ta at 2.37 Å."}}, "hops": [{"hop": 1, "between": ["A", "D"], "largest_moves": "Ta by 1.6 Å", "r2SCAN_energies_along_it_eV": [0.0, 0.9, 2.06, 2.58, 2.4]}, {"hop": 2, "between": ["A", "A"], "largest_moves": "Ta by 2.7 Å", "r2SCAN_energies_along_it_eV": [0.0, 0.94, 2.71, 3.13, 2.88, 1.93, 0.66, 0.01], "is_the_highest": true}, {"hop": 3, "between": ["A", "A"], "largest_moves": "Mn by 3.0 Å", "r2SCAN_energies_along_it_eV": [0.0, 0.44, 1.39, 1.87, 1.56, 0.89, 0.31, -0.02]}], "a_sequence_of_hops_that_repeats": [1, 1, 2, 3], "at_the_highest_saddle": "Nearest to the guest are 6 N at 2.27 Å."}, "r2SCAN_as_relaxed_by_sites_in_the_supercell_eV": {"96": 3.13}, "structures": {"about": "The cells are the host's r²SCAN ones. The atoms are those within 4.5 Å of the guest, in Å from it, as r²SCAN relaxed them. The saddle needn't lie beside the lowest form.", "space_group": "P-6m2 (187)", "conventional_cell_ang": [[2.936, 0.0, 0.0], [-1.468, 2.543, 0.0], [0.0, 0.0, 2.885]], "supercell_ang": [[0.0, -10.171, 0.0], [-8.808, 5.085, 0.0], [0.0, 0.0, -11.538]], "lowest_form": ["Mn 0.00 0.00 0.00", "N 1.45 -0.85 -1.50", "N -1.50 -0.82 -1.47", "N 1.45 -0.85 1.51", "N -1.50 -0.83 1.47", "N 0.05 1.81 1.45", "N 0.05 1.81 -1.45", "Ta 1.49 -2.35 0.00", "Ta 0.02 0.05 -2.83", "Ta 0.03 0.05 2.83", "Ta -1.46 -2.48 0.00", "Ta -2.90 0.04 0.00", "Ta -1.40 2.59 0.00", "Ta 1.51 2.60 0.00", "N 0.03 -3.32 -1.43", "N 0.03 -3.32 1.43", "N -2.89 1.74 -1.42", "N -2.89 1.74 1.43", "N 2.95 1.86 -1.47", "N 2.95 1.86 1.47", "Ta 2.96 0.05 -2.75", "Ta 2.96 0.05 2.75", "Ta -1.46 -2.49 -2.88", "Ta -1.46 -2.49 2.88", "Ta 1.49 -2.48 -2.88", "Ta 1.49 -2.48 2.88", "Ta -2.91 0.05 -2.88", "Ta -2.91 0.05 2.88", "Ta -1.42 2.60 -2.88", "Ta -1.42 2.60 2.88", "Ta 1.50 2.62 -2.88", "Ta 1.50 2.62 2.88"], "highest_saddle": ["Mn 0.00 0.00 0.00", "N 1.43 -0.83 1.55", "N 0.07 1.74 -1.46", "N 1.43 -0.83 -1.55", "N 0.07 1.74 1.46", "N -1.47 -0.93 1.46", "N -1.47 -0.93 -1.46", "Ta 2.46 -1.43 0.00", "Ta -1.35 2.51 0.00", "Ta -2.85 -0.09 0.00", "Ta 0.02 -0.01 2.86", "Ta 0.02 -0.01 -2.86", "Ta 1.53 2.54 0.00", "Ta -1.44 -2.60 0.00", "N -2.82 1.63 1.46", "N -2.82 1.63 -1.46", "N 2.95 1.78 -1.48", "N 2.95 1.78 1.48", "N -0.06 -3.45 -1.48", "N -0.06 -3.45 1.48", "Ta 2.96 0.00 2.82", "Ta 2.96 0.00 -2.82", "Ta 1.48 -2.57 2.82", "Ta 1.48 -2.57 -2.82", "Ta -1.42 2.53 -2.89", "Ta -1.42 2.53 2.89", "Ta -2.90 -0.04 -2.89", "Ta -2.90 -0.04 2.89", "Ta 1.50 2.55 -2.88", "Ta 1.50 2.55 2.88", "Ta -1.46 -2.58 -2.88", "Ta -1.46 -2.58 2.88"]}, "warnings_in_any_run_including_those_set_aside": {"cutoff_below_recommended": "The cutoff of 420 eV is below the recommended 500 eV.", "neb_electronic_states": "The barrier may be based on energies from two different electronic states.", "neb_end_point": "The last end point has a residual force of 0.0989 eV/Å, so the barrier from this end point is underestimated.", "changed_spin": "The magnetic moment of an atom or the cell changed by 0.5 Bohr magnetons between two SCF runs.", "changed_orbitals": "An atom's p, d or f electrons moved to other orbitals or atoms between two SCF runs.", "changed_order": "The magnetic order differs from the initial order or from that of an earlier SCF run.", "cancelled_moments": "The cell lost its initial net magnetic moment because other atoms' moments oppose the ones you set."}, "run_times": ["a stretch of the search, which is many r²SCAN relaxations and elastic bands, in our DFT code, 4 runs (95 atoms): 2,462 to 6,590 s each on 16 vCPUs (AMD EPYC).", "r²SCAN single point, at the higher cutoff and on the finer mesh, in our DFT code, 4 runs (95 atoms): 665 to 1,026 s each on 16 vCPUs (AMD EPYC).", "r²SCAN single point, at the higher cutoff and on the finer mesh, in our DFT code, 4 runs (95 atoms): 433 to 587 s each on 32 vCPUs (AMD EPYC)."]}